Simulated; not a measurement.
{"material": "amorphous Si₁₉As₉Sb₇Se₆₅", "family": "infrared chalcogenide glasses", "design": {"base": "Se", "second": "As", "second_percent": 9, "third": "Sb", "third_percent": 7, "fourth": "Si", "fourth_percent": 19}, "nominal_atomic_percent": {"As": 9.0, "Sb": 7.0, "Se": 65.0, "Si": 19.0}, "method": "One cell of this glass, which learned potentials quenched from the melt and DFT then relaxed. One cell's values scatter about the glass's. The melts were cooled under a load, which was chosen to bring six trial glasses near their measured densities. So fast a quench leaves more disorder than a real glass has, and the composition may really crystallise or unmix. VASP then calculated the cells in r²SCAN+rVV10 at one k-point, without spin. A cell counts as relaxed if no force is over 0.15 eV/Å. A learned potential proposes how the ions follow a strain or a field, and directions in which it slides are pinned. That can leave one cell's modulus a fifth too high. The moduli are Voigt's averages, an upper bound. Neighbours are counted within 0.4 Å of the sum of their covalent radii but not across four-membered rings, and their means are over the atoms. The mean bond length averages each kind of bond's median. The formation energy is from the elements' crystals and molecules, whose runs had their own cutoff and k-meshes, with no correction. The electrons' responses are plain r²SCAN's. The spectrum is of independent electrons on a finer mesh, with the empty bands raised by HSE06's shift. Tauc's line is fitted where α is 100,000 to 400,000 per cm. The index is at 1550 nm, from that spectrum alone. The index leaves out the defects' absorption, below the Tauc gap or under 0.25 eV in r²SCAN. A nearly gapless cell's index can be a fifth from the others'.", "check_against_measurements": {"summary": "Against measurements on chalcogenide films and glasses, this method's mean error, and its root-mean-square error in a change, were: density 3% low and 4% (32 cases, and 1 with no value); Young's modulus 14% low and 20% (32 cases); index 7% high and 11% (18 cases); dielectric constant κ 4% high and 24% (8 cases, and 2 with no value); Tauc gap 22% low and 29% (27 cases). Over amorphous materials of all sorts, they were 1% high and 2% for 50 bond lengths, and 1% high and 13% for 53 coordination numbers. Between like materials the Tauc gap did no better than predicting no change. There were too few cases to judge dielectric constant κ. No formation energy or thermal conductivity was compared.", "properties": {"density": {"bar": "met", "least_change_taken_as_resolved": "10%"}, "Young's modulus": {"bar": "missed, with an error in a change of 20%, against a bar of 13% and 44% for predicting no change", "least_change_taken_as_resolved": "22%"}, "refractive index": {"bar": "missed, with an error in a change of 11%, against a bar of 3.5% and 22% for predicting no change", "least_change_taken_as_resolved": "13%"}, "mean bond length": {"bar": "missed, with an error in a change of 2.7% among films, against a bar of 2% and 22% for predicting no change", "least_change_taken_as_resolved": "4%"}, "mean coordination number": {"bar": "missed, with an error in a change of 13% (15% among films), against a bar of 10% and 69% for predicting no change", "least_change_taken_as_resolved": "17%"}}, "failed": {"Tauc gap, between like materials": "an error in a change of 29%, against a bar of 9% and 24% for predicting no change"}}, "atoms_in_the_cell": {"As": 9, "Sb": 7, "Se": 65, "Si": 19}, "density_g_per_cm3": 3.858, "youngs_modulus_gpa": 11.367, "mean_coordination": 2.54, "mean_bond_length_angstrom": 2.375, "formation_energy_ev_per_atom": -0.281, "static_dielectric_constant": 10.256, "refractive_index": 2.384, "tauc_gap_ev": 2.075, "bulk_modulus_gpa": 9.783, "shear_modulus_gpa": 4.351, "electronic_dielectric_constant": 6.351, "hse06_gap_between_levels_at_gamma_ev": 0.647, "failures": [], "structure_from_the_learned_potential": {"cubic_cell_side_angstrom": 14.522, "positions_angstrom": {"As": [[11.947, 5.107, 9.038], [9.303, 0.594, 7.572], [5.618, 7.445, 0.499], [9.687, 12.736, 9.903], [7.655, 4.26, 0.399], [4.055, 13.12, 7.68], [3.606, 2.084, 9.731], [2.776, 6.637, 3.721], [7.312, 8.292, 13.362]], "Sb": [[11.923, 8.77, 9.584], [5.735, 4.505, 6.38], [11.39, 0.434, 1.373], [6.399, 7.826, 7.674], [10.706, 5.31, 12.596], [5.464, 11.33, 13.127], [7.115, 1.668, 10.907]], "Se": [[12.171, 3.278, 3.571], [1.411, 11.99, 11.992], [8.742, 4.217, 4.466], [12.926, 7.512, 3.434], [1.916, 13.798, 8.626], [5.113, 10.125, 3.251], [14.426, 4.592, 11.415], [7.737, 0.545, 13.268], [0.604, 2.9, 0.159], [0.364, 8.242, 11.981], [1.891, 8.162, 2.032], [0.983, 5.015, 3.284], [10.442, 12.827, 0.191], [3.161, 11.376, 6.229], [5.454, 2.019, 8.272], [11.64, 2.751, 9.669], [9.131, 1.472, 2.102], [8.689, 11.694, 11.809], [14.516, 0.774, 3.549], [5.379, 13.057, 0.765], [11.686, 1.862, 13.713], [1.225, 10.129, 9.052], [6.733, 11.387, 6.466], [10.058, 9.092, 1.63], [4.742, 1.086, 11.632], [4.541, 5.835, 13.579], [9.962, 5.866, 10.102], [1.921, 8.067, 5.452], [10.825, 14.378, 11.236], [8.758, 2.913, 7.869], [3.574, 10.059, 14.408], [5.858, 8.898, 11.639], [2.118, 12.159, 2.614], [11.69, 2.058, 5.575], [13.894, 6.071, 0.073], [12.685, 9.547, 7.165], [3.118, 4.699, 6.499], [13.619, 9.882, 0.447], [7.448, 10.418, 14.521], [12.492, 10.959, 10.939], [4.56, 11.798, 9.682], [3.246, 1.116, 1.731], [8.516, 12.106, 3.211], [10.403, 12.276, 6.5], [12.163, 11.116, 3.592], [9.498, 9.433, 8.868], [0.575, 2.929, 8.363], [0.798, 6.604, 8.553], [5.154, 13.85, 4.289], [8.116, 5.053, 12.705], [5.992, 6.957, 5.295], [10.455, 5.069, 1.269], [5.302, 3.777, 14.359], [1.852, 0.578, 4.99], [6.75, 5.412, 8.56], [11.126, 5.576, 6.797], [3.987, 7.987, 8.605], [8.044, 0.317, 5.578], [11.107, 7.941, 12.952], [7.678, 14.094, 9.174], [0.01, 13.998, 0.182], [7.096, 6.146, 1.787], [3.515, 4.502, 10.315], [9.451, 8.919, 5.179], [14.481, 0.84, 11.373]], "Si": [[10.135, 3.643, 6.171], [2.309, 11.957, 9.897], [10.069, 3.467, 2.728], [3.079, 14.063, 3.384], [5.003, 11.636, 4.94], [1.373, 4.684, 9.626], [13.898, 1.338, 13.534], [10.494, 9.993, 6.89], [0.114, 6.76, 2.139], [2.659, 6.813, 7.203], [12.272, 9.305, 2.196], [13.298, 8.052, 13.639], [0.143, 10.33, 11.048], [9.991, 10.385, 3.491], [9.413, 13.608, 12.853], [4.094, 11.442, 1.609], [13.841, 2.719, 10.249], [8.408, 12.583, 5.426], [1.014, 1.098, 1.484]]}}, "structure_relaxed_by_dft": {"cubic_cell_side_angstrom": 14.575, "positions_angstrom": {"As": [[12.053, 5.113, 8.988], [9.358, 0.611, 7.561], [5.622, 7.405, 0.385], [9.822, 12.868, 9.96], [7.744, 4.21, 0.219], [4.053, 13.129, 7.798], [3.565, 2.052, 9.742], [2.788, 6.538, 3.754], [7.329, 8.465, 13.353]], "Sb": [[11.924, 8.848, 9.758], [5.76, 4.499, 6.357], [11.391, 0.491, 1.422], [6.425, 7.849, 7.622], [10.769, 5.386, 12.533], [5.596, 11.649, 13.286], [7.064, 1.615, 10.855]], "Se": [[12.229, 3.346, 3.493], [1.438, 12.007, 12.11], [8.831, 4.446, 4.414], [13.045, 7.489, 3.483], [1.907, 13.797, 8.73], [5.191, 10.14, 3.353], [14.414, 4.613, 11.452], [7.607, 0.463, 13.311], [0.709, 2.904, 0.1], [0.326, 8.268, 12.099], [1.974, 8.02, 1.964], [0.964, 4.94, 3.296], [10.424, 12.964, 0.227], [3.202, 11.375, 6.303], [5.473, 1.986, 8.335], [11.678, 2.767, 9.624], [9.136, 1.592, 2.088], [8.812, 11.76, 11.829], [0.024, 0.724, 3.514], [5.578, 13.102, 0.965], [11.751, 1.993, 13.865], [1.179, 10.127, 9.174], [6.772, 11.44, 6.537], [10.082, 9.043, 1.746], [4.719, 0.98, 11.611], [4.742, 5.936, 13.31], [10.076, 5.942, 10.058], [1.967, 8.028, 5.446], [10.793, 14.573, 11.35], [8.745, 2.936, 7.795], [3.761, 10.183, 14.471], [5.941, 9.061, 11.647], [2.196, 12.166, 2.608], [11.657, 2.117, 5.444], [13.852, 6.045, 0.098], [12.677, 9.541, 7.303], [3.133, 4.673, 6.529], [13.613, 9.88, 0.506], [7.557, 10.501, 14.569], [12.544, 11.056, 11.099], [4.538, 11.769, 9.763], [3.283, 1.05, 1.697], [8.571, 12.091, 3.26], [10.449, 12.304, 6.543], [12.199, 11.079, 3.684], [9.506, 9.541, 9.004], [0.578, 2.925, 8.429], [0.8, 6.604, 8.563], [5.17, 13.893, 4.365], [8.161, 5.187, 12.636], [5.994, 6.941, 5.268], [10.184, 5.178, 1.148], [5.273, 3.854, 14.116], [1.86, 0.551, 4.99], [6.784, 5.436, 8.527], [11.167, 5.621, 6.781], [4.014, 7.986, 8.604], [8.117, 0.289, 5.563], [11.118, 7.981, 13.035], [7.763, 14.109, 9.169], [14.504, 14.084, 0.215], [7.047, 6.092, 1.673], [3.471, 4.46, 10.401], [9.458, 8.93, 5.308], [14.472, 0.847, 11.438]], "Si": [[10.146, 3.715, 6.137], [2.284, 11.946, 9.994], [10.093, 3.571, 2.706], [3.11, 14.096, 3.402], [5.038, 11.676, 5.032], [1.349, 4.701, 9.681], [13.938, 1.382, 13.602], [10.504, 10.036, 7.009], [0.134, 6.703, 2.137], [2.677, 6.798, 7.235], [12.308, 9.275, 2.28], [13.307, 8.059, 13.744], [0.121, 10.368, 11.178], [10.021, 10.361, 3.596], [9.386, 13.715, 12.929], [4.218, 11.465, 1.727], [13.861, 2.722, 10.292], [8.455, 12.601, 5.467], [1.046, 1.105, 1.464]]}}, "run_times": ["melt and quench on a learned NEP in LAMMPS, and an anneal on PET-MAD-S 1.6, 6 runs (100 atoms): 1,843 to 1,908 s each on 4 vCPUs (AMD EPYC).", "r²SCAN+rVV10 relaxation in VASP, 6 runs (100 atoms): 409 to 907 s each on 16 vCPUs (AMD EPYC, Intel Xeon).", "r²SCAN response to a field in VASP, 2 runs (100 atoms): 2,083 to 4,744 s each on 16 vCPUs (AMD EPYC).", "r²SCAN+rVV10 force constants in VASP, 2 runs (100 atoms): 744 to 2,122 s each on 16 vCPUs (AMD EPYC).", "r²SCAN+rVV10 elastic constants in VASP, 6 runs (100 atoms): 888 to 1,403 s each on 16 vCPUs (AMD EPYC, Intel Xeon).", "HSE06 levels in VASP, 4 runs (100 atoms): 159 to 1,822 s each on 16 vCPUs (AMD EPYC, Intel Xeon).", "r²SCAN optical spectrum in VASP, 4 runs (100 atoms): 529 to 1,355 s each on 16 vCPUs (AMD EPYC, Intel Xeon).", "r²SCAN response to a field in VASP, with no result, 2 runs: 99 to 112 s each on 16 vCPUs (AMD EPYC)."]}